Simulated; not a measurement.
{"fragment": "Ti(NH3)Cl4", "formula": "TiH3NCl4", "face": "TiN(100)", "about": "Part of a network of reactions for the thermal atomic layer deposition of TiN on itself. The slab was cut from the crystal at rev-vdW-DF2's lattice (a = 4.230 Å), and is 6.4 Å thick, with its lowest 50% of atoms held and N and Ti outermost. In rev-vdW-DF2 it had the lowest surface energy of 6 endings with the film's own formula, of 6 low-index faces that aren't polar, each in its smallest cell. In rev-vdW-DF2's tests of this slab with Cl, CO and an adatom, a finer k-mesh than the energies' moved an energy of adsorption by up to 0.03 eV (1.4%), a wider cell (where the site was the same) by 0.010 eV (0.5%), and more held layers by 0.12 eV (6.2%), where the percentages are of those energies' mean size. Its low work function can bring the program's warning of density in the vacuum, but 7.5 Å more vacuum moved the energies of NH₃, NH₂ and Br by under 0.001 eV (0.1% of their binding). Vibrations are taken on a rigid slab, so by the reduced mass the stretch of a bond to one of its N, other than H's, can be a quarter or more too low.", "method": "Plane-wave PAW DFT. rev-vdW-DF2 made the structures and vibrations, from starts that learned potentials proposed, and r²SCAN+rVV10, optB88-vdW and RPBE are single points on those structures. optB88-vdW is close kin to rev-vdW-DF2, so their agreement shows little, and RPBE has no dispersion, so it binds large fragments too weakly. A star marks what is adsorbed. Each fragment is alone in its cell on a clean face, where a film that grows is crowded and rough. Energies are electronic, with no zero-point energy unless they say so. The slab is Ti48N48, with its lowest 48 atoms held, in a cell of 1.07 nm² by 25 Å, with a dipole correction. Its k-mesh is 2×2 shifted for structures and 3×3 for energies, which are extrapolated from a Gaussian smearing of 0.2 eV. Each energy had a search for lower electronic states. rev-vdW-DF2's also tested for a magnet, and the other methods have spin only where it found one. Free molecules and solids were relaxed in rev-vdW-DF2 too, in cells and meshes of their own, and each method has one cutoff for them and the slab. Atoms count as bonded within 1.22 times the sum of their covalent radii plus 0.1 Å, and hollows of different stacking aren't told apart. Wavenumbers are with the slab held still, so by the reduced mass the stretch of a bond to one of its atoms is too low, by up to about half where that atom is much the lighter.", "search": "The learned potential PET-MAD relaxed 112 starts, which were made by docking it at random sites. It then tried 96 changes to the lowest. Another learned potential relaxed 144 more starts. DFT relaxed 2 of the proposed structures.", "known_errors": ["Against 9 binding energies of H, O and small molecules on Ru, Rh and Ir, derived from measurements, the mean absolute error was 0.33 eV (29% of the mean size) in rev-vdW-DF2, 0.49 (43%) in r²SCAN+rVV10, 0.33 (29%) in optB88-vdW and 0.29 (25%) in RPBE. In rev-vdW-DF2, all of them were too strong. RPBE's error is mostly that of NH₃ and two alkanes, which it binds too weakly or not at all. In rev-vdW-DF2, 7 differences between them of over 0.2 eV (0.61 on average) were 25% off, and 100% had the right sign. So rev-vdW-DF2 missed our pass mark (0.2 eV and 25%, with differences under 50% off and 85% right in sign). Trends between faces are barely tested. No measured case had a halogen, a precursor or a large ligand, or was on Mo or a compound.", "In all 26 whole reactions that were checked against tabulated enthalpies (of metal halides, carbonyls and RuO₄), all four methods put the way from the gaseous precursor to the film too far uphill, by a mean 1.6 to 1.9 eV a molecule (47% to 57% of the mean size). Their spread doesn't show this error, and how it's shared among the steps is unknown.", "A random 75 early fragments were searched again, about three times as hard and from another seed. In rev-vdW-DF2 that found a state over 0.1 eV lower (3% of a mean formation energy) in 6 of them, by at most 0.8 eV. The larger ones among them had had about 50 to 65 starts on PET-MAD, where later ones have 112."], "first_starts_that_became_something_else_on_PET-MAD": {"Ti(NH3)Cl3* + Cl*": 2}, "formation_energy_eV": {"reaction": "Ti(solid) + 4 HCl(g) + NH3(g) → Ti(NH3)Cl4* + 2 H2(g)", "rev-vdW-DF2": -9.63, "r²SCAN+rVV10": -10.53, "optB88-vdW": -10.09, "RPBE": -7.32, "range": "3.21 eV, 34% of their mean size (0.90 eV without RPBE)", "signs": "agree"}, "in_rev-vdW-DF2": {"bonded": "Ti to 1 N and 4 Ti; Cl to 1 Ti (×4)", "bonds_to_the_slab_Å": {"Ti1–N(s)": [2.05], "Ti1–Ti(s)": [3.06, 3.06, 3.06, 3.06], "Cl2–Ti(s)": [2.49], "Cl3–Ti(s)": [2.49], "Cl4–Ti(s)": [2.49], "Cl5–Ti(s)": [2.49]}, "own_bonds_Å": {"Ti1–Cl2": 2.42, "Ti1–Cl3": 2.42, "Ti1–Cl4": 2.42, "Ti1–Cl5": 2.42, "Ti1–N6": 2.29, "N6–H7": 1.02, "N6–H8": 1.02, "N6–H9": 1.02}, "bader_charge_e": -0.88, "bader_charges_e": {"Ti1": 1.72, "Cl2": -0.67, "Cl3": -0.67, "Cl4": -0.67, "Cl5": -0.67, "N6": -1.04, "H7": 0.38, "H8": 0.38, "H9": 0.38}, "work_function_eV": {"clean": 3.17, "with_it": 3.27}, "d_band_centre_of_the_bonded_atoms_when_clean_eV": 0.79, "largest_move_of_a_slab_atom_Å": 0.2, "wavenumbers_cm-1": "4i 78 78 79 128 132 151 159 160 194 199 214 216 235 242 267 306 307 367 565 568 1145 1592 1603 3351 3468 3472", "poses_and_their_eV_above_it_on_the_structures_mesh": [["Ti to 1 N and 4 Ti; Cl to 1 Ti (×4)", 0.0], ["Ti to 1 N and 4 Ti; Cl to 1 Ti (×3); N to 1 Ti", 1.05]], "structure_Å": "Ti1 0.00 0.00 2.15; Cl2 2.35 0.47 2.47; Cl3 -2.35 -0.47 2.47; Cl4 0.46 -2.35 2.47; Cl5 -0.47 2.35 2.47; N6 0.03 0.02 4.44; H7 0.58 -0.77 4.80; H8 0.46 0.89 4.78; H9 -0.91 -0.04 4.82; Ti(s) -2.13 -0.43 -0.01; Ti(s) 0.42 -2.13 -0.01; Ti(s) 2.12 0.43 -0.01; Ti(s) -0.43 2.13 -0.01; N(s) 0.00 0.00 0.10"}, "run_times": ["a search for a fragment's poses with the learned potential PET-MAD (105 atoms): 440 s on 16 vCPUs (Intel Xeon).", "relaxations with a learned potential, and not DFT (105 atoms): 19 s on one shared H100.", "rev-vdW-DF2 relaxation of a slab, 3 runs (96 to 105 atoms): 72 to 569 s each on 16 vCPUs (AMD EPYC, Intel Xeon).", "rev-vdW-DF2 single point on a slab, with a search for lower electronic states, 3 runs (96 to 105 atoms): 53 to 339 s each on 16 vCPUs (AMD EPYC, Intel Xeon).", "r²SCAN+rVV10 single point on a slab, with a search for lower electronic states, 2 runs (96 to 105 atoms): 141 to 165 s each on 16 vCPUs (AMD EPYC).", "optB88-vdW single point on a slab, with a search for lower electronic states, 2 runs (96 to 105 atoms): 53 to 83 s each on 16 vCPUs (AMD EPYC).", "RPBE single point on a slab, with a search for lower electronic states, 2 runs (96 to 105 atoms): 52 to 125 s each on 16 vCPUs (AMD EPYC, Intel Xeon).", "rev-vdW-DF2 force constants of an adsorbate by finite differences in the DFT code, 2 runs (105 atoms): 666 to 1,112 s each on 16 vCPUs (AMD EPYC, Intel Xeon)."]}